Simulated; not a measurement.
{"formula": "LaNi2Sn2", "space_group": "I4/mmm", "property": "surface energy and work function", "of": {"face": "(0 0 1)", "terminations": ["Sn, with 2 Ni at 1.15 Å beneath it as cut", "La, with Sn at 1.46 Å beneath it as cut"]}, "method": {"name": "r²SCAN on a slab", "program": "dft", "known_error": "In our r²SCAN tests, work functions were 0.2 eV too low on average and up to 0.7 (37 faces of 16 crystals), and five elements' mean surface energies within 21% of measurement; compounds' are untested."}, "notes": ["The slab has no spin, so any moment that Ni would take up at the face is left out.", "The surface stress is rough: in our test on one face of a metal, it went from 0.8 to 1.9 N/m with the mesh and the thickness.", "The cut breaks 25.1 La–Sn (3.48 to 3.76 Å), 20.0 La–Ni (3.43 Å) and 5.0 Sn–Sn (2.92 Å) bonds per nm², for the two new faces together.", "The slab's two sides differ, so its energy and stress are their means, and any pair of numbers is in the order of the terminations.", "The slab is bare and stoichiometric. A learned potential (PET-OMat) chose its cut and starting positions, from which r²SCAN relaxed it, with its middle held. A reconstruction may have been missed, and no other thickness was tried.", "The values leave out spin–orbit coupling.", "The remaining notes are on the crystal's structure and ground state.", "A real form can lie above another if it is made at high pressure or temperature. DFT can also misrank two forms, as r²SCAN puts rutile above anatase, and hcp Co above bcc."], "caution": "Some of these results are doubtful; see the notes after them.", "structure": {"cell": {"a": 4.467, "c": 10.431}, "sites": [["La", "2a", 0, 0, 0], ["Ni", "4d", 0, 0.5, 0.25], ["Sn", "4e", 0, 0, 0.3603]], "relaxed_in": "r²SCAN", "starting_structure": "a calculated one from the Materials Project", "slab": {"atoms": 15, "thickness_A": 15.6, "surface_cell": {"a": 4.47, "b": 4.47, "gamma": 90.0}}}, "values": {"mean_surface_energy_J_per_m2": 1.05, "work_function_eV": [4.42, 2.12], "mean_tensile_surface_stress_averaged_over_directions_N_per_m": 0.1, "outer_atoms_move_out_from_slab_middle_A": [{"Sn": -0.07}, {"La": -0.49}]}, "ground_state": {"method": "r²SCAN", "program": "dft", "energy_above_hull_meV_per_atom": 49, "magnetic_order": "none"}, "notes_on_the_results": {"notes": ["Relaxed in a learned potential, the crystal itself gains a little by distorting, which may have lowered this surface energy by up to 0.08 J/m².", "Another cut of this face gives 0.99 J/m².", "The remaining notes are on the crystal's structure and ground state.", "The crystal lies 49 meV per atom above another structure of this formula, one from OQMD in space group P2_1/m."]}, "run_times": {"this_property": ["The learned potential PET-OMat, first guess at the structure, which DFT may not use (5 atoms): 9 s on 4 vCPUs (AMD EPYC).", "The learned potential PET-OMat, screening and relaxations of candidate slabs, 3 runs (at most 112 atoms): from 45 s (1 face) to 4.0 min (12 faces) on 16 vCPUs (AMD EPYC), summing to 5.9 min.", "r²SCAN relaxation in a fixed cell, 5 runs (cell with vacuum): from 17 s (15 atoms, 81 k-points, 4 steps) to 1.7 min (30 atoms, 45 k-points, 9 steps) on 16 vCPUs (AMD EPYC), summing to 5.5 min.", "r²SCAN single point, 6 runs: from 23 s (10 atoms, 1,183 k-points) to 80 s (30 atoms, 91 k-points, cell with vacuum) on 16 vCPUs (AMD EPYC), summing to 5.2 min.", "r²SCAN single point, 4 runs: from 23 s (5 atoms, 13×13×13 k-mesh) to 93 s (5 atoms, 2,184 k-points) on 4 vCPUs (AMD EPYC), summing to 4.2 min.", "Together these used 4.7 vCPU-hours.", "These runs were for 5 cuts of its faces together."]}}